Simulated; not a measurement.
{"material": "amorphous Nb₂Sr₂O₇ on Si", "family": "amorphous insulators on silicon, germanium and other cubic channels", "design": {"channel": "Si", "host": "Sr", "guest": "Nb", "share": 0.5, "nitrogen": 0}, "what": "one periodic stack of amorphous Nb₂Sr₂O₇ and Si(001), with two interfaces", "formula": "Nb20Sr20O86Si88", "method": "A stack is periodic, with two abrupt interfaces on Si(001), and has no native oxide, interlayer, hydrogen or fixed charge. The insulator has just enough extra anions to take the electrons of the faces' cut bonds. The insulator was melted and quenched between the faces by the learned potential PET-MAD, with every mass set to 25 u, under restraints that keep the channel whole, its back bonds free of anions, the anions apart and the film unpolarised. Then r²SCAN relaxed it for up to about eight steps at one k-point, with the channel's inner planes held, and lined up the two sides by the potentials at their atoms. The insulator's edges are medians over 6 cells of the glass alone, which PET-MAD quenched and r²SCAN relaxed. They are from PBE0 with 1/ε∞ of exact exchange, in one snapshot of PET-MAD's zero-point and 300 K vibrations. The channel's edges are HSE06's at r²SCAN's lattice, with the valence edge raised as spin–orbit coupling raises r²SCAN's. The code is our DFT code, but for the channel's lattice and spin–orbit shift and the glass's ε∞, which are VASP's.", "check_against_measurements": {"summary": "This method failed its check, against internal photoemission from one group on 12 channels and photoemission from seven groups on silicon. Between channels, a change in the insulator's conduction edge over the channel's valence edge was 0.68 eV off (root mean square), where 0.5 was allowed and predicting no change gives 0.70. A change of insulator was 0.69 eV off for electrons, against 0.64, and 0.87 for holes, against 0.92. Without silica, both were about twice as far off as predicting no change. Against internal photoemission, the conduction edges of insulators other than silica lay 0.5 eV too low on silicon, on average, and 0.5 eV too high on germanium. Barriers for holes were 0.7 eV too high on average, and Al₂O₃'s and HfO₂'s on silicon 0.9 to 2.3 eV too high. Nine of the alloy channels weren't compared, SiGe among them. The channel's gap, which the barrier for electrons subtracts, is unchecked, as are the density, the permittivity and the bonds.", "properties": {}}, "caveats": ["The potential feels no long-range field, and it sets where the ions near the interface end up, and so the interface's dipole. Melting eight pairs again in r²SCAN moved their mean barriers by up to 0.7 eV, and the standard errors leave that out.", "A stack has a gap if r²SCAN gives it over 0.3 eV at its one k-point. The others are averaged in, and the mean is unsound if they are the majority.", "By our own rule, a cell is partly crystallised if its cations' strongest Bragg peak is over half a perfect crystal's. Glassy ones have 0.15 to 0.4 of it, and some lie between.", "The hybrid's gaps of these glasses can miss those of real films by about 2 eV either way. Silica's is 9.9 eV against a measured 8.9 (Afanas'ev and Stesmans, 2000)."], "this_stack": {"electron_barrier_ev": 1.081, "hole_barrier_ev": 3.708, "r2scan_gap_at_one_k_point_ev": 1.148}, "mean_of_all_stacks": {"electron_barrier_ev": 0.936, "hole_barrier_ev": 3.854, "percent_with_a_gap": 90.0}, "partly_crystallised": false, "strongest_bragg_peak_of_the_cations": 0.187, "mean_atom_of_the_channel_faces": {"bonds_to_insulator_anions": 2.0, "bonds_to_insulator_cations": 0.0, "bonds_along_the_face": 0.0, "share_with_under_four_bonds": 0.0}, "largest_force_left_ev_angstrom": 0.322, "quench_ps": 14.4, "structure_from_learned_potential": {"lattice_angstrom": [[10.88, 0.0, 0.0], [0.0, 10.88, 0.0], [0.0, 0.0, 33.116]], "sites_fractional": [["Si", 0.9803, 0.9661, 0.4108], ["Si", 0.2674, 0.2787, 0.4125], ["Si", 0.9803, 0.4805, 0.4134], ["Si", 0.2668, 0.7691, 0.4121], ["Si", 0.479, 0.9843, 0.4191], ["Si", 0.7787, 0.2659, 0.4104], ["Si", 0.4863, 0.487, 0.4128], ["Si", 0.7639, 0.7653, 0.405], ["Si", 0.1245, 0.3793, 0.3701], ["Si", 0.3752, 0.1262, 0.3747], ["Si", 0.1251, 0.8695, 0.3689], ["Si", 0.3776, 0.6271, 0.371], ["Si", 0.6289, 0.3745, 0.3725], ["Si", 0.8801, 0.1193, 0.3709], ["Si", 0.6192, 0.8848, 0.3716], ["Si", 0.8754, 0.6185, 0.3688], ["Si", 0.0024, 0.249, 0.3294], ["Si", 0.2508, 0.0031, 0.3303], ["Si", 0.0002, 0.7456, 0.3281], ["Si", 0.2502, 0.5034, 0.329], ["Si", 0.5003, 0.2485, 0.331], ["Si", 0.7484, 0.0023, 0.3292], ["Si", 0.5017, 0.7528, 0.3295], ["Si", 0.7473, 0.4981, 0.3286], ["Si", 0.125, 0.125, 0.2875], ["Si", 0.375, 0.375, 0.2875], ["Si", 0.125, 0.625, 0.2875], ["Si", 0.375, 0.875, 0.2875], ["Si", 0.625, 0.125, 0.2875], ["Si", 0.875, 0.375, 0.2875], ["Si", 0.625, 0.625, 0.2875], ["Si", 0.875, 0.875, 0.2875], ["Si", 0.0, 0.0, 0.2464], ["Si", 0.25, 0.25, 0.2464], ["Si", 0.0, 0.5, 0.2464], ["Si", 0.25, 0.75, 0.2464], ["Si", 0.5, 0.0, 0.2464], ["Si", 0.75, 0.25, 0.2464], ["Si", 0.5, 0.5, 0.2464], ["Si", 0.75, 0.75, 0.2464], ["Si", 0.125, 0.375, 0.2053], ["Si", 0.375, 0.125, 0.2053], ["Si", 0.125, 0.875, 0.2053], ["Si", 0.375, 0.625, 0.2053], ["Si", 0.625, 0.375, 0.2053], ["Si", 0.875, 0.125, 0.2053], ["Si", 0.625, 0.875, 0.2053], ["Si", 0.875, 0.625, 0.2053], ["Si", 0.0, 0.25, 0.1643], ["Si", 0.25, 0.0, 0.1643], ["Si", 0.0, 0.75, 0.1643], ["Si", 0.25, 0.5, 0.1643], ["Si", 0.5, 0.25, 0.1643], ["Si", 0.75, 0.0, 0.1643], ["Si", 0.5, 0.75, 0.1643], ["Si", 0.75, 0.5, 0.1643], ["Si", 0.125, 0.125, 0.1232], ["Si", 0.375, 0.375, 0.1232], ["Si", 0.125, 0.625, 0.1232], ["Si", 0.375, 0.875, 0.1232], ["Si", 0.625, 0.125, 0.1232], ["Si", 0.875, 0.375, 0.1232], ["Si", 0.625, 0.625, 0.1232], ["Si", 0.875, 0.875, 0.1232], ["Si", 0.996, 0.0015, 0.083], ["Si", 0.2509, 0.254, 0.0822], ["Si", 0.9969, 0.5048, 0.0806], ["Si", 0.2499, 0.748, 0.0816], ["Si", 0.5033, 0.9996, 0.0806], ["Si", 0.748, 0.2533, 0.0811], ["Si", 0.4996, 0.5017, 0.0818], ["Si", 0.7423, 0.7578, 0.0821], ["Si", 0.1303, 0.3836, 0.0401], ["Si", 0.3857, 0.1352, 0.0419], ["Si", 0.1182, 0.8718, 0.0433], ["Si", 0.3785, 0.6283, 0.0394], ["Si", 0.6274, 0.3829, 0.0397], ["Si", 0.8715, 0.1253, 0.0408], ["Si", 0.6239, 0.8783, 0.0355], ["Si", 0.8657, 0.6358, 0.0418], ["Si", 0.0237, 0.2303, 0.0041], ["Si", 0.2356, 0.019, 0.0105], ["Si", 0.9722, 0.7738, 0.9997], ["Si", 0.2823, 0.4834, 0.9971], ["Si", 0.4932, 0.2733, 0.9965], ["Si", 0.7697, 0.9891, 0.9946], ["Si", 0.5114, 0.7339, 0.9938], ["Si", 0.7274, 0.533, 0.9984], ["Sr", 0.0836, 0.1461, 0.4997], ["O", 0.7662, 0.8708, 0.6651], ["Nb", 0.7815, 0.5278, 0.8672], ["O", 0.2488, 0.1291, 0.6354], ["Nb", 0.6281, 0.6424, 0.4934], ["O", 0.3737, 0.4451, 0.7638], ["O", 0.6274, 0.0659, 0.6909], ["Nb", 0.2481, 0.5385, 0.5908], ["O", 0.7088, 0.6519, 0.6353], ["O", 0.2012, 0.6231, 0.7148], ["O", 0.5204, 0.7621, 0.503], ["O", 0.332, 0.9533, 0.7547], ["Sr", 0.4244, 0.4466, 0.9044], ["Sr", 0.7743, 0.2741, 0.9305], ["Sr", 0.8658, 0.2768, 0.5994], ["Sr", 0.0263, 0.4942, 0.9447], ["Nb", 0.3604, 0.5628, 0.8058], ["O", 0.5481, 0.2409, 0.9529], ["Nb", 0.2446, 0.2859, 0.742], ["O", 0.8003, 0.7898, 0.7343], ["O", 0.328, 0.5098, 0.5432], ["O", 0.6548, 0.4327, 0.8873], ["O", 0.509, 0.5433, 0.4581], ["O", 0.609, 0.5903, 0.5559], ["O", 0.6164, 0.6278, 0.9824], ["O", 0.7288, 0.475, 0.4905], ["O", 0.6879, 0.8426, 0.582], ["O", 0.865, 0.0547, 0.7307], ["O", 0.9305, 0.4502, 0.8806], ["O", 0.8428, 0.4974, 0.5812], ["O", 0.2453, 0.5258, 0.9525], ["O", 0.7819, 0.0668, 0.5885], ["Nb", 0.4614, 0.0093, 0.7211], ["O", 0.1285, 0.4993, 0.6403], ["Sr", 0.9231, 0.8396, 0.9033], ["O", 0.0078, 0.7084, 0.9583], ["O", 0.2798, 0.3635, 0.6887], ["O", 0.3687, 0.8777, 0.423], ["Nb", 0.7689, 0.642, 0.5745], ["O", 0.4444, 0.7809, 0.952], ["Nb", 0.7716, 0.3183, 0.5009], ["O", 0.0732, 0.7617, 0.6565], ["O", 0.7799, 0.6988, 0.8731], ["Nb", 0.6192, 0.2573, 0.6905], ["O", 0.6296, 0.6186, 0.7143], ["O", 0.994, 0.9636, 0.6167], ["O", 0.3427, 0.732, 0.7916], ["O", 0.5319, 0.3707, 0.6603], ["O", 0.4498, 0.2598, 0.862], ["O", 0.9879, 0.2671, 0.9583], ["Sr", 0.5107, 0.3855, 0.5829], ["Sr", 0.6119, 0.0377, 0.5361], ["O", 0.9387, 0.0617, 0.8837], ["Sr", 0.2505, 0.5023, 0.4746], ["O", 0.8806, 0.8879, 0.9832], ["O", 0.2566, 0.5062, 0.8449], ["O", 0.4695, 0.1659, 0.5865], ["Nb", 0.7438, 0.9543, 0.7187], ["Nb", 0.3388, 0.0606, 0.586], ["O", 0.3849, 0.3759, 0.9868], ["O", 0.0264, 0.272, 0.6516], ["O", 0.7162, 0.1818, 0.857], ["O", 0.1612, 0.8533, 0.9075], ["Nb", 0.7627, 0.6735, 0.6889], ["Nb", 0.3434, 0.9049, 0.8132], ["O", 0.0384, 0.9891, 0.4544], ["O", 0.2847, 0.962, 0.9689], ["O", 0.7057, 0.702, 0.4447], ["Nb", 0.8514, 0.0958, 0.8365], ["O", 0.7264, 0.0441, 0.9522], ["Sr", 0.1187, 0.0995, 0.9225], ["O", 0.9082, 0.7676, 0.5887], ["Nb", 0.3213, 0.8749, 0.9168], ["Nb", 0.8182, 0.9182, 0.61], ["O", 0.9059, 0.5731, 0.6966], ["Nb", 0.1903, 0.2891, 0.6462], ["Sr", 0.4949, 0.7842, 0.6138], ["O", 0.0932, 0.884, 0.5356], ["O", 0.0335, 0.5427, 0.4535], ["Sr", 0.9886, 0.7537, 0.4815], ["O", 0.213, 0.9907, 0.8311], ["O", 0.7672, 0.5159, 0.8123], ["O", 0.2478, 0.3541, 0.5964], ["O", 0.1617, 0.1632, 0.7161], ["O", 0.4139, 0.9292, 0.6753], ["O", 0.8747, 0.8579, 0.4219], ["O", 0.1098, 0.3777, 0.7545], ["Sr", 0.3328, 0.8883, 0.4994], ["O", 0.206, 0.2656, 0.4562], ["O", 0.7901, 0.6976, 0.5194], ["Sr", 0.1725, 0.96, 0.679], ["O", 0.2766, 0.226, 0.7964], ["O", 0.2386, 0.8968, 0.6085], ["O", 0.5972, 0.9299, 0.7525], ["O", 0.4531, 0.0308, 0.8249], ["O", 0.7669, 0.2614, 0.6649], ["O", 0.6729, 0.3121, 0.7394], ["Sr", 0.9207, 0.2712, 0.7252], ["Sr", 0.6975, 0.747, 0.802], ["O", 0.4359, 0.9307, 0.5652], ["O", 0.9231, 0.2821, 0.5234], ["O", 0.5098, 0.5551, 0.8297], ["O", 0.3414, 0.0459, 0.8991], ["O", 0.8836, 0.3671, 0.4259], ["O", 0.4365, 0.1796, 0.7213], ["O", 0.3937, 0.8252, 0.8665], ["O", 0.1306, 0.1226, 0.9966], ["O", 0.3738, 0.5954, 0.6229], ["O", 0.8015, 0.9416, 0.8198], ["Nb", 0.0782, 0.6113, 0.6799], ["O", 0.5088, 0.0181, 0.465], ["Sr", 0.5646, 0.0804, 0.8999], ["Sr", 0.6065, 0.3444, 0.81], ["Sr", 0.0722, 0.369, 0.8282], ["O", 0.7329, 0.2132, 0.4549], ["O", 0.2197, 0.7268, 0.4565], ["O", 0.9285, 0.2076, 0.8023], ["Sr", 0.4193, 0.5356, 0.6964], ["Nb", 0.3177, 0.163, 0.8483], ["O", 0.3754, 0.3854, 0.4217], ["Nb", 0.0896, 0.8358, 0.5879], ["O", 0.2563, 0.0914, 0.5399], ["O", 0.1924, 0.2434, 0.8752], ["O", 0.8028, 0.4759, 0.9616], ["O", 0.1393, 0.6636, 0.5751], ["O", 0.6694, 0.2703, 0.5419]]}, "structure_after_r2scan": {"lattice_angstrom": [[10.88, 0.0, 0.0], [0.0, 10.88, 0.0], [0.0, 0.0, 33.116]], "sites_fractional": [["Si", 0.9846, 0.9662, 0.4109], ["Si", 0.2701, 0.2805, 0.4112], ["Si", 0.9824, 0.4802, 0.4128], ["Si", 0.2685, 0.7671, 0.4109], ["Si", 0.4808, 0.9821, 0.4188], ["Si", 0.7809, 0.2663, 0.4108], ["Si", 0.4891, 0.4877, 0.4116], ["Si", 0.7655, 0.7661, 0.406], ["Si", 0.1258, 0.3792, 0.3695], ["Si", 0.3775, 0.1255, 0.375], ["Si", 0.1263, 0.8691, 0.3686], ["Si", 0.3797, 0.6265, 0.3702], ["Si", 0.6309, 0.3734, 0.3725], ["Si", 0.8818, 0.1196, 0.3715], ["Si", 0.6207, 0.8834, 0.372], ["Si", 0.875, 0.619, 0.3695], ["Si", 0.0023, 0.2492, 0.3291], ["Si", 0.2521, 0.0032, 0.3302], ["Si", 0.9997, 0.7458, 0.3282], ["Si", 0.251, 0.5036, 0.3285], ["Si", 0.5008, 0.2485, 0.3308], ["Si", 0.7495, 0.0022, 0.3294], ["Si", 0.5028, 0.7534, 0.3291], ["Si", 0.7483, 0.4983, 0.3286], ["Si", 0.125, 0.125, 0.2875], ["Si", 0.375, 0.375, 0.2875], ["Si", 0.125, 0.625, 0.2875], ["Si", 0.375, 0.875, 0.2875], ["Si", 0.625, 0.125, 0.2875], ["Si", 0.875, 0.375, 0.2875], ["Si", 0.625, 0.625, 0.2875], ["Si", 0.875, 0.875, 0.2875], ["Si", 0.0, 0.0, 0.2464], ["Si", 0.25, 0.25, 0.2464], ["Si", 0.0, 0.5, 0.2464], ["Si", 0.25, 0.75, 0.2464], ["Si", 0.5, 0.0, 0.2464], ["Si", 0.75, 0.25, 0.2464], ["Si", 0.5, 0.5, 0.2464], ["Si", 0.75, 0.75, 0.2464], ["Si", 0.125, 0.375, 0.2053], ["Si", 0.375, 0.125, 0.2053], ["Si", 0.125, 0.875, 0.2053], ["Si", 0.375, 0.625, 0.2053], ["Si", 0.625, 0.375, 0.2053], ["Si", 0.875, 0.125, 0.2053], ["Si", 0.625, 0.875, 0.2053], ["Si", 0.875, 0.625, 0.2053], ["Si", 0.0, 0.25, 0.1643], ["Si", 0.25, 0.0, 0.1643], ["Si", 0.0, 0.75, 0.1643], ["Si", 0.25, 0.5, 0.1643], ["Si", 0.5, 0.25, 0.1643], ["Si", 0.75, 0.0, 0.1643], ["Si", 0.5, 0.75, 0.1643], ["Si", 0.75, 0.5, 0.1643], ["Si", 0.125, 0.125, 0.1232], ["Si", 0.375, 0.375, 0.1232], ["Si", 0.125, 0.625, 0.1232], ["Si", 0.375, 0.875, 0.1232], ["Si", 0.625, 0.125, 0.1232], ["Si", 0.875, 0.375, 0.1232], ["Si", 0.625, 0.625, 0.1232], ["Si", 0.875, 0.875, 0.1232], ["Si", 0.9983, 0.9993, 0.0827], ["Si", 0.2507, 0.2515, 0.0819], ["Si", 0.998, 0.5013, 0.0807], ["Si", 0.2509, 0.747, 0.0816], ["Si", 0.5036, 0.9972, 0.0807], ["Si", 0.7506, 0.2508, 0.0811], ["Si", 0.4996, 0.5008, 0.0817], ["Si", 0.7419, 0.7563, 0.0823], ["Si", 0.127, 0.3771, 0.0388], ["Si", 0.3811, 0.1269, 0.0418], ["Si", 0.1201, 0.8692, 0.0426], ["Si", 0.3759, 0.625, 0.0388], ["Si", 0.6274, 0.3786, 0.0402], ["Si", 0.8728, 0.1213, 0.04], ["Si", 0.6214, 0.8738, 0.035], ["Si", 0.864, 0.6301, 0.0431], ["Si", 0.0246, 0.2212, 0.0014], ["Si", 0.2354, 0.0123, 0.0071], ["Si", 0.9726, 0.766, 0.0021], ["Si", 0.2801, 0.4778, 0.9973], ["Si", 0.4897, 0.2661, 0.9996], ["Si", 0.7713, 0.9808, 0.9955], ["Si", 0.5094, 0.7275, 0.9932], ["Si", 0.7259, 0.5295, 0.999], ["Sr", 0.0897, 0.1505, 0.4986], ["O", 0.7831, 0.8473, 0.6732], ["Nb", 0.769, 0.5181, 0.8688], ["O", 0.2547, 0.1092, 0.6373], ["Nb", 0.6326, 0.6377, 0.4947], ["O", 0.3804, 0.4272, 0.7634], ["O", 0.6686, 0.043, 0.7049], ["Nb", 0.2511, 0.5116, 0.5929], ["O", 0.7152, 0.6337, 0.6386], ["O", 0.2076, 0.6035, 0.7211], ["O", 0.5161, 0.7473, 0.507], ["O", 0.3504, 0.9255, 0.7484], ["Sr", 0.4351, 0.4184, 0.9107], ["Sr", 0.7637, 0.2645, 0.9368], ["Sr", 0.8673, 0.2617, 0.602], ["Sr", 0.0246, 0.4838, 0.9468], ["Nb", 0.3549, 0.5464, 0.8048], ["O", 0.5405, 0.23, 0.955], ["Nb", 0.2552, 0.2791, 0.7437], ["O", 0.8261, 0.7613, 0.7406], ["O", 0.3244, 0.4854, 0.5441], ["O", 0.6545, 0.4102, 0.8906], ["O", 0.5163, 0.5451, 0.4565], ["O", 0.6115, 0.5851, 0.5589], ["O", 0.6158, 0.623, 0.9813], ["O", 0.7224, 0.4683, 0.4938], ["O", 0.6957, 0.8281, 0.587], ["O", 0.9214, 0.0197, 0.7255], ["O", 0.9269, 0.4628, 0.881], ["O", 0.8437, 0.483, 0.5822], ["O", 0.2451, 0.5136, 0.9515], ["O", 0.7869, 0.0494, 0.595], ["Nb", 0.4916, 0.968, 0.7152], ["O", 0.1383, 0.4798, 0.6454], ["Sr", 0.9123, 0.8099, 0.9076], ["O", 0.008, 0.6953, 0.9613], ["O", 0.2939, 0.3534, 0.6912], ["O", 0.3687, 0.8769, 0.422], ["Nb", 0.7738, 0.6307, 0.5772], ["O", 0.4431, 0.7713, 0.9505], ["Nb", 0.7735, 0.3123, 0.5027], ["O", 0.0918, 0.7435, 0.6591], ["O", 0.7571, 0.6896, 0.8705], ["Nb", 0.6242, 0.2367, 0.6948], ["O", 0.6423, 0.6054, 0.72], ["O", 0.0008, 0.9444, 0.62], ["O", 0.4062, 0.709, 0.7896], ["O", 0.5465, 0.3564, 0.6639], ["O", 0.4412, 0.2297, 0.8656], ["O", 0.9841, 0.2548, 0.9552], ["Sr", 0.5196, 0.374, 0.5864], ["Sr", 0.6188, 0.0281, 0.5396], ["O", 0.9344, 0.0117, 0.873], ["Sr", 0.2526, 0.5007, 0.4746], ["O", 0.881, 0.8783, 0.9837], ["O", 0.2141, 0.5233, 0.8322], ["O", 0.4711, 0.1548, 0.5869], ["Nb", 0.7824, 0.9325, 0.7332], ["Nb", 0.3401, 0.049, 0.5864], ["O", 0.3852, 0.3709, 0.9881], ["O", 0.0318, 0.2559, 0.6531], ["O", 0.7114, 0.151, 0.858], ["O", 0.1474, 0.8393, 0.9077], ["Nb", 0.7721, 0.6603, 0.6917], ["Nb", 0.3663, 0.8852, 0.807], ["O", 0.0427, 0.9882, 0.4549], ["O", 0.2839, 0.9549, 0.9652], ["O", 0.7127, 0.708, 0.4479], ["Nb", 0.8418, 0.0776, 0.8314], ["O", 0.7299, 0.0338, 0.952], ["Sr", 0.1047, 0.0778, 0.9178], ["O", 0.9117, 0.7513, 0.5936], ["Nb", 0.3102, 0.8521, 0.9148], ["Nb", 0.8233, 0.9013, 0.6174], ["O", 0.9157, 0.5586, 0.6977], ["Nb", 0.1968, 0.2677, 0.6514], ["Sr", 0.493, 0.7568, 0.6051], ["O", 0.096, 0.8568, 0.5377], ["O", 0.0366, 0.5404, 0.4534], ["Sr", 0.9898, 0.7482, 0.4807], ["O", 0.2299, 0.9727, 0.8214], ["O", 0.7494, 0.4921, 0.8147], ["O", 0.2506, 0.3292, 0.6002], ["O", 0.1758, 0.1614, 0.7125], ["O", 0.4561, 0.8904, 0.6683], ["O", 0.8768, 0.8599, 0.4219], ["O", 0.1148, 0.355, 0.7587], ["Sr", 0.3337, 0.8846, 0.4982], ["O", 0.2086, 0.2683, 0.4552], ["O", 0.7936, 0.6898, 0.522], ["Sr", 0.1637, 0.9514, 0.6823], ["O", 0.319, 0.1977, 0.7908], ["O", 0.2443, 0.8825, 0.6089], ["O", 0.5988, 0.8715, 0.749], ["O", 0.4734, 0.0011, 0.8244], ["O", 0.7725, 0.235, 0.6679], ["O", 0.6756, 0.2949, 0.7435], ["Sr", 0.9285, 0.2451, 0.7234], ["Sr", 0.6689, 0.7058, 0.7936], ["O", 0.4378, 0.9237, 0.5635], ["O", 0.9261, 0.2784, 0.5241], ["O", 0.4753, 0.5017, 0.8396], ["O", 0.3297, 0.0222, 0.8943], ["O", 0.8844, 0.3688, 0.4261], ["O", 0.4627, 0.1419, 0.7106], ["O", 0.3715, 0.8013, 0.8641], ["O", 0.132, 0.116, 0.9917], ["O", 0.3843, 0.564, 0.6227], ["O", 0.7866, 0.9534, 0.7948], ["Nb", 0.0891, 0.5949, 0.6839], ["O", 0.5116, 0.0102, 0.4653], ["Sr", 0.5546, 0.0613, 0.905], ["Sr", 0.5941, 0.3162, 0.8135], ["Sr", 0.0523, 0.37, 0.8289], ["O", 0.737, 0.2124, 0.4556], ["O", 0.2221, 0.7239, 0.4555], ["O", 0.9172, 0.2016, 0.8038], ["Sr", 0.4355, 0.5272, 0.6964], ["Nb", 0.3135, 0.1352, 0.8453], ["O", 0.378, 0.3872, 0.4212], ["Nb", 0.0954, 0.8152, 0.5906], ["O", 0.2531, 0.0817, 0.5414], ["O", 0.1771, 0.2149, 0.8652], ["O", 0.8, 0.4725, 0.9614], ["O", 0.1447, 0.6422, 0.5801], ["O", 0.6768, 0.2568, 0.5441]]}, "definitions": "The barrier for holes is the channel's valence edge less the insulator's, and that for electrons is the insulator's conduction edge less the channel's. By our own rule, the glass's valence edge passes over one filled level for every 20 anions, which in oxides usually puts it 0.2 to 0.7 eV under the highest, and with nitrogen can put it further. Its conduction edge passes over up to as many empty levels that are spread over fewer than ten atoms.", "run_times": ["r²SCAN and HSE06 on the channel's crystal in our DFT code (8 atoms): 26 s on 16 vCPUs (Intel Xeon).", "melt, quench and vibrations of the glass with PET-MAD, 6 runs (99 atoms): 1,498 to 3,215 s each on 4 vCPUs (AMD EPYC).", "r²SCAN relaxation of the glass in our DFT code, 6 runs (99 atoms): 225 to 737 s each on 16 vCPUs (AMD EPYC, Intel Xeon).", "levels of the glass in our DFT code, once with HSE06 and twice with dielectric-dependent PBE0, 6 runs (99 atoms): 317 to 440 s each on 16 vCPUs (AMD EPYC, Intel Xeon).", "melt and quench of the insulator on the channel with PET-MAD, 10 runs (214 atoms): 796 to 1,332 s each on 16 vCPUs (AMD EPYC, Intel Xeon).", "r²SCAN relaxation of the stack in our DFT code, 10 runs (214 atoms): 146 to 898 s each on 16 vCPUs (AMD EPYC, Intel Xeon)."]}